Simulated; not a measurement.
{"formula": "Ba4ZnIr3O12", "space_group": "R-3m", "property": "orbital make-up of the electronic states", "method": {"name": "r²SCAN, with Löwdin's projections of the states", "program": "our DFT code", "known_error": "In our tests on 61 crystals, our DFT code and VASP agreed within 0.05 eV on a centre and 1 point on a share nine times in ten, but another choice of orbitals often changes a share by 10 to 60% of itself, and typically moves a centre by 0.1 eV, or by 0.3 for an early metal's d and 0.7 for a metal's p."}, "notes": ["Our DFT code projects the states on free atoms' orbitals, made orthogonal by Löwdin's method, and our own script averages over energy, so counts and shares are approximate.", "A shell's centre is the mean energy of the middle 80% of its filled states, over all its element's atoms, and its marks are the means around their 10% and 90% points. Its count includes its share of the bonds, so a formally empty shell has one too.", "What a shell has below the lowest energy that is counted, as in the 2s bands of N, O and F, is left out, so its count can be short.", "In our tests against measurement (in arXiv:1505.05245 and arXiv:2007.11150), r²SCAN put the d states of Zn and Cd 1.6 to 3.2 eV too high.", "Energies are from the Fermi level, and states are counted down to −12 eV, or −17 for Ba 5p and Zn 3d. A shell may have gaps between its marks, so its centre is a mean and needn't be a level. Weight in a distant band can pull a mark far out, and the centre too.", "Densities of states are of both spins, and are converged to about 5%, except beside narrow peaks and in dips. Those at the Fermi level are averaged over about 0.1 eV, so beside a steep edge they take in its tail.", "The rest of the states lies in shells that aren't named, such as most elements' outer s, or in no orbital, as between the atoms. Most metals' empty p shells aren't projected on, so their neighbours' counts and shares take in part of that weight.", "The empty d shell of Ba is projected on for the shares, and not for the counts.", "The d shell of Ba is wide enough to take in part of the neighbours' states, so its weight at the Fermi level can be too high.", "These states are calculated without spin–orbit coupling, which would split Ba 5p and Ir 5d.", "The remaining notes are on the crystal's structure and ground state.", "Without a U, r²SCAN can turn an insulating oxide or halide with moments into a metal.", "The magnetic orders were compared without spin–orbit coupling, which is strong on Ir, and can change which is lowest.", "r²SCAN can give a metal moments that are too large, or that the real one lacks, and can choose the wrong order."], "caution": "The crystal's structure or ground state is in some doubt; see the notes after the results.", "structure": {"cell": {"a": 5.776, "c": 28.892}, "sites": [["Ba", "6c", 0, 0, 0.1235], ["Ba", "6c", 0, 0, 0.291], ["Zn", "3a", 0, 0, 0], ["Ir", "3b", 0, 0, 0.5], ["Ir", "6c", 0, 0, 0.4114], ["O", "18h", 0.1568, 0.8432, 0.456], ["O", "18h", 0.1619, 0.8381, 0.6254]], "relaxed_in": "r²SCAN", "starting_structure": "a guess, made by putting other elements into another crystal's structure, and relaxing or resizing it with learned potentials"}, "values": {"filled_shells": {"Ba 5p": {"electrons_per_atom": 5.9, "centre_eV": -12.07, "lower_mark_eV": -12.5, "upper_mark_eV": -10.9}, "Zn 3d": {"electrons_per_atom": 9.9, "centre_eV": -5.84, "lower_mark_eV": -7.1, "upper_mark_eV": -3.6}, "Ir 5d": {"electrons_per_atom": 6.5, "centre_eV": -4.56, "lower_mark_eV": -7.4, "upper_mark_eV": -0.6}, "O 2p": {"electrons_per_atom": 5.0, "centre_eV": -3.85, "lower_mark_eV": -6.9, "upper_mark_eV": -1.5}}, "states_at_the_fermi_level_per_eV_per_atom": 0.51, "mean_states_per_eV_per_atom_in_ranges_from_the_fermi_level": {"−1.5 to 0 eV": 0.4, "−0.3 to 0 eV": 0.17, "0 to 0.3 eV": 0.47, "0 to 1.5 eV": 0.17}, "shares_at_the_fermi_level_percent": {"Ir 5d": 49, "O 2p": 43, "Ba 5d": 4, "the rest": 3}, "states_at_the_fermi_level_per_eV_per_atom_of_its_element": {"Ba 5d": 0.11, "Zn 3d": 0.021, "Ir 5d": 1.69, "O 2p": 0.37}}, "ground_state": {"method": "r²SCAN", "program": "our DFT code", "energy_above_hull_meV_per_atom": 2, "magnetic_order": "antiferromagnetic"}, "notes_on_the_results": {"notes": ["Within 1.5 eV of the Fermi level the density of states, per eV and atom and averaged over about 0.1 eV, is highest (0.79) at −0.55 eV. It stays above half of that from −0.78 to −0.43 eV. Within 1.5 eV of the Fermi level it is lowest (0.000) at the upper end of that range.", "The remaining notes are on the crystal's structure and ground state.", "The Ir ions lie on a symmetry axis and, by a rough count from the net moment, may have their d level partly filled. Uniform strains that split it led to no clearly lower state, but no run started from a Jahn–Teller distortion that alternates from ion to ion. So r²SCAN could have missed a gap that needs such a distortion, or an order of the orbitals or charges."]}, "run_times": {"this_property": ["Our DFT code, r²SCAN single point with density of states, 2 runs (20 atoms, 7×7×7 k-mesh, 13×13×13 k-mesh for the density of states, spin-polarised): 2.5 min each on 16 vCPUs (AMD EPYC).", "Of these, the runs added for the analysis of the shells (methods run: r²SCAN) used 41 vCPU-minutes.", "Of these, the runs added for the analysis of the Fermi level (methods run: r²SCAN) used 39 vCPU-minutes.", "A calculation may also rest on runs that weren't added for it."]}}